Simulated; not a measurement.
{"material": "amorphous As₃₀Se₄₅Te₂₅", "nominal_atomic_percent": {"As": 30.0, "Se": 45.0, "Te": 25.0}, "how_its_cells_were_made": "A learned potential (a NEP) cooled 6 melts of about 100 atoms (starting temperature 1200 K) at 0.7 K/ps, under 0.3 GPa, and another, PET-MAD, annealed them. VASP, in r²SCAN+rVV10 without spin, then relaxed each glass's atoms and volume at 0 K. The melts were cooled under a load, which was chosen to bring six trial glasses near their measured densities. So fast a quench leaves more disorder than a real glass has, and the composition may really crystallise or unmix.", "cell": "Number 4 of 6. One cell's values scatter about the glass's.", "atoms_in_the_cell": {"As": 30, "Se": 45, "Te": 25}, "structure": {"method": "A learned potential's quench, last relaxed in r²SCAN+rVV10 by our DFT code.", "cubic_cell_side_angstrom": 14.637, "positions_angstrom": {"As": [[1.91, 12.99, 2.02], [1.37, 9.02, 10.14], [4.96, 8.8, 13.3], [14.48, 1.1, 8.42], [8.01, 9.0, 6.0], [9.25, 4.67, 10.49], [8.87, 11.83, 14.37], [11.57, 12.55, 10.07], [6.47, 1.43, 6.45], [11.2, 1.77, 10.88], [14.39, 0.23, 13.66], [0.12, 5.54, 10.77], [1.11, 9.24, 2.65], [7.09, 4.63, 7.71], [1.72, 11.76, 13.44], [6.73, 7.34, 10.48], [5.95, 10.71, 3.82], [8.79, 11.67, 8.61], [1.34, 12.77, 8.92], [11.34, 7.32, 10.88], [1.7, 6.92, 13.36], [0.85, 6.1, 0.9], [7.7, 8.68, 0.93], [5.76, 0.99, 14.5], [0.93, 14.59, 5.37], [11.08, 13.61, 6.26], [9.57, 0.27, 7.86], [3.35, 3.18, 14.21], [2.05, 2.33, 11.0], [14.01, 1.52, 2.45]], "Se": [[2.71, 6.84, 5.25], [2.21, 0.31, 8.36], [0.13, 12.07, 0.64], [13.78, 4.41, 0.46], [2.94, 4.91, 1.21], [2.97, 7.7, 3.08], [11.57, 1.58, 8.52], [1.62, 6.79, 9.34], [6.25, 7.11, 14.46], [8.24, 10.98, 4.58], [13.85, 13.38, 7.98], [1.41, 13.87, 12.24], [4.4, 7.45, 11.4], [10.09, 10.64, 10.43], [14.34, 8.66, 4.55], [5.88, 8.55, 4.9], [14.39, 2.04, 11.97], [9.56, 7.31, 9.35], [7.15, 10.01, 8.06], [1.21, 3.65, 9.2], [4.4, 13.78, 4.41], [5.46, 2.93, 8.13], [13.48, 11.41, 11.01], [1.1, 1.21, 0.78], [3.52, 12.42, 0.23], [6.77, 14.13, 7.87], [10.34, 5.72, 12.56], [8.81, 2.09, 6.51], [14.28, 1.84, 6.08], [10.37, 13.93, 4.02], [1.81, 11.48, 6.88], [14.09, 13.97, 3.51], [5.72, 3.41, 14.54], [10.5, 11.33, 6.9], [12.6, 5.68, 9.59], [11.3, 11.95, 14.58], [6.98, 5.01, 11.14], [8.48, 9.64, 13.47], [3.08, 4.23, 12.04], [2.77, 8.8, 14.41], [2.28, 11.12, 3.56], [6.07, 10.39, 1.43], [8.88, 2.21, 11.06], [14.35, 7.78, 12.34], [11.47, 14.16, 11.94]], "Te": [[2.97, 1.29, 4.35], [5.69, 12.79, 12.26], [7.61, 1.79, 2.6], [5.7, 6.82, 8.09], [14.08, 5.71, 6.86], [12.74, 10.55, 3.93], [6.48, 4.55, 5.1], [3.12, 9.64, 8.06], [8.46, 13.35, 12.17], [11.84, 7.76, 0.9], [8.39, 0.68, 0.07], [10.56, 9.23, 2.79], [4.52, 11.43, 9.93], [5.25, 0.85, 11.94], [10.23, 3.52, 2.51], [4.63, 12.93, 6.92], [13.7, 9.71, 9.08], [8.63, 5.69, 3.91], [7.81, 14.03, 4.0], [12.62, 4.06, 12.84], [11.48, 5.83, 5.71], [1.35, 4.67, 5.16], [11.82, 1.35, 1.05], [12.43, 9.89, 13.61], [12.36, 5.37, 3.19]]}}, "density": {"method": "The volume that VASP's r²SCAN+rVV10 gave after the learned potential's quench.", "known_error": "It was about 4% under the measured density in 32 chalcogenide glasses and films.", "g_per_cm3": 4.76}, "thermal_conductivity": {"method": "Calculated by the harmonic theory of Allen and Feldman, in r²SCAN+rVV10 without spin, by our plane-wave PAW DFT code. That relaxed the cell's atoms again at its volume, to 0.003 eV/Å, and found its force constants by perturbation theory, at 300 eV and Γ. They were interpolated to 4×4×4 wavevectors. The long-ranged forces of the Born charges are left out in this cell, where the filled and empty levels at that k-point, which may be a defect's, lie within 0.5 eV, and the levels there are smeared by 0.05 eV. A mode's diffusivity sums its couplings to the others by the heat flux, and we gave that sum's delta function a Gaussian's standard deviation of 0.34 meV, which is four spacings of the lower half of the modes. The modes have Bose–Einstein statistics, and the structure is frozen at every temperature. Anharmonicity, the long free paths of sound waves, any electrons' heat and a film's interfaces are left out.", "known_error": "It usually reads low, and it failed its check on changes. For about 35 chalcogenide glasses and films at room temperature, it gave a median of about 0.75 of the measured value, and 0.6 to 1.15 for eight in ten. Most bulk selenides read about 0.7, as did Ge₂Sb₂Te₅, the best-measured film, while one laboratory's films and two Te-rich glasses mostly read high. It followed the changes among bulk Ge–Ga–Se glasses, but among like tellurides it did worse than assuming none. Other temperatures are unchecked, and many such glasses soften or crystallise below 600 K.", "at_300_k_w_per_m_k": 0.142, "along_x_y_and_z_at_300_k_w_per_m_k": [0.146, 0.149, 0.131], "by_temperature_w_per_m_k": {"100 K": 0.131, "150 K": 0.137, "200 K": 0.14, "250 K": 0.141, "300 K": 0.142, "400 K": 0.143, "500 K": 0.143, "600 K": 0.143}}, "run_times": ["r²SCAN+rVV10 relaxation, perturbation theory and Allen–Feldman sums in our DFT code (100 atoms): 987 s on 16 vCPUs (AMD EPYC)."]}